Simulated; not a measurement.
{"formula": "Ba2Mg4AgGe3", "space_group": "P-4m2", "property": "electric field gradients and quadrupole couplings", "method": {"name": "r²SCAN", "program": "our DFT code", "known_error": "In our tests on 74 crystals, 83 quadrupole couplings of various elements lay typically 10% from the measured ones, and within 25% four times in five, though small ones can be far off."}, "notes": ["The gradients are for atoms at rest. Vzz is the tensor's principal value of largest size. A coupling is the size of eQVzz/h, for the isotope's tabulated quadrupole moment Q (Stone, IAEA, INDC(NDS)-0833, 2021). A site's number counts its element's sites in the structure's order."], "caution": "Some of these results are doubtful; see the notes after them.", "structure": {"cell": {"a": 4.776, "c": 11.002}, "sites": [["Ba", "2g", 0, 0.5, 0.2534], ["Mg", "1a", 0, 0, 0], ["Mg", "1b", 0.5, 0.5, 0], ["Mg", "2g", 0, 0.5, 0.6218], ["Ag", "1c", 0.5, 0.5, 0.5], ["Ge", "1d", 0, 0, 0.5], ["Ge", "2g", 0, 0.5, 0.8656]], "relaxed_in": "r²SCAN", "starting_structure": "a calculated one from the Alexandria database"}, "values": {"sites": {"Ba": {"Vzz_1e21_V_per_m2": -4.07, "asymmetry": 0.87, "isotope": "137Ba", "quadrupole_coupling_size_MHz": 23.3, "highest_NQR_line_MHz": 13.0}, "Mg1": {"Vzz_1e21_V_per_m2": 0.15, "asymmetry": 0.0, "Vzz_axis": "along c", "isotope": "25Mg", "quadrupole_coupling_size_MHz": 0.717, "highest_NQR_line_MHz": 0.215}, "Mg2": {"Vzz_1e21_V_per_m2": 0.28, "asymmetry": 0.0, "Vzz_axis": "along c", "isotope": "25Mg", "quadrupole_coupling_size_MHz": 1.35, "highest_NQR_line_MHz": 0.406}, "Mg3": {"Vzz_1e21_V_per_m2": 1.34, "asymmetry": 0.41, "Vzz_axis": "at right angles to c", "isotope": "25Mg", "quadrupole_coupling_size_MHz": 6.47, "highest_NQR_line_MHz": 1.88}, "Ag": {"Vzz_1e21_V_per_m2": 12.7, "asymmetry": 0.0}, "Ge1": {"Vzz_1e21_V_per_m2": -13.4, "asymmetry": 0.0, "isotope": "73Ge", "quadrupole_coupling_size_MHz": 63.6, "highest_NQR_line_MHz": 10.6}, "Ge2": {"Vzz_1e21_V_per_m2": -2.23, "asymmetry": 0.86, "isotope": "73Ge", "quadrupole_coupling_size_MHz": 10.6, "highest_NQR_line_MHz": 1.65}}}, "ground_state": {"method": "r²SCAN", "program": "our DFT code", "energy_above_hull_meV_per_atom": 50, "magnetic_order": "none"}, "repeats": [{"of": "a calculation of field gradients", "report": ["Electric field gradients at Mg, by VASP in r²SCAN, for the crystal at rest. Vzz is the tensor's principal value of largest size, in 10²¹ V/m², and η its asymmetry. C_Q is the size of eQVzz/h, for ²⁵Mg, which has spin 5/2 and Q = +199 mb. Every atom is held where it was in our DFT code's calculation of the field gradients.", "Mg1: Vzz = +0.175 along c and η = 0, so ²⁵Mg has C_Q = 0.843 MHz and its highest NQR line at 0.253 MHz.", "Mg2: Vzz = +0.32 along c and η = 0, so ²⁵Mg has C_Q = 1.56 MHz and its highest NQR line at 0.468 MHz.", "Mg3: Vzz = +1.48 at right angles to c and η = 0.41, so ²⁵Mg has C_Q = 7.14 MHz and its highest NQR line at 2.08 MHz.", "Of these sites Mg3 counts, since its gradient is the largest.", "Vzz at other sites: Ba −3.92 (with η = 0.86, so of unsure sign), Ag +12.5, Ge1 −12.6, Ge2 −2.09 (with η = 0.84, so of unsure sign).", "In our tests in r²SCAN, gradients of over 10²¹ V/m² differed between the two codes by 2.5% in the median, and by 14% or more at one site in ten.", "The number of sites follows from the structure, which the repeat holds, so it isn't checked."]}], "notes_on_the_results": {"notes": ["At Ba, Ag, Ge1 and Ge2, a coarser mesh of k-points may change the gradient by up to a quarter, or by 0.04 × 10²¹ V/m² where it is small.", "Where the asymmetry is near 1, Vzz's sign and axis say little."]}, "run_times": {"this_property": ["Our DFT code, r²SCAN single point with electric field gradients (10 atoms, 1,568 k-points): 23 s on 16 vCPUs (AMD EPYC).", "Our DFT code, r²SCAN single point with electric field gradients (10 atoms, 726 k-points): 49 s on 4 vCPUs (AMD EPYC).", "Together these used 9.4 vCPU-minutes."]}}